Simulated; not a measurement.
{"material": "NaNbO₃/La₀.₅Y₀.₅GaO₃ on La₀.₅Y₀.₅GaO₃(001)", "family": "junctions of perovskite oxides", "design": {"substrate": "La0.5Y0.5GaO3", "face": "001", "first": "NaNbO3", "second": "La0.5Y0.5GaO3"}, "junction": "NaNbO₃/La₀.₅Y₀.₅GaO₃ on La₀.₅Y₀.₅GaO₃(001)", "structure": "perovskite", "substrate": "La₀.₅Y₀.₅GaO₃", "face": "(001)", "method": {"program": "dft", "version": "0.2.0 for most permittivities and relaxations of superlattices", "settings": "PAW at 520 eV. Each layer is relaxed in r²SCAN as a strained bulk crystal. Its band edges are those of a dielectric-dependent hybrid, which is PBE0 with its share of exact exchange set once to the inverse of the layer's electronic permittivity in r²SCAN. r²SCAN adds the shifts from a finer k-mesh and from spin–orbit coupling. The potentials at the atoms of an r²SCAN superlattice line up the two layers, whose middles are held while the interfaces relax, and the barriers are the mean of its two interfaces'."}, "check_against_measurements": {"summary": "The barrier for holes was compared with five measured junctions (Schafranek et al., 2011; Treske et al., 2015; Baniecki et al., 2017; Kim et al., 2019; Hoffmann et al., 2026), which are too few for a verdict. Two of the five are photoemission values that their authors think 0.3 and 0.4 eV too small, and two more junctions were left out since laboratories disagree. Its mean error was 0.58 eV in a value, more than the measured values' mean size of 0.34 eV, and 0.43 eV in a change between two junctions, which beats predicting no change (0.73 eV) only through one of the five. Two barriers calculated as 1.1 eV were measured as 0.16 and 0.30 eV, and one calculated as −0.54 eV as 0.15 eV. HSE06, which hadn't been chosen beforehand, did better on the same five, with 0.37 eV in a value and 0.16 eV in a change. The barrier for electrons did worse than predicting no change, with a mean error of 1.2 eV on six junctions, whose values were derived from valence offsets and gaps, or from tunnelling fits that their authors call underestimates (Kim et al., 2017 and 2019; Cho et al., 2021). Alloys and the gaps are unchecked.", "properties": {"barrier for holes": {"bar": "missed, with too few cases, an error in a change of 0.43 eV, against a bar of 0.35 and 0.73 for predicting no change, and an error in a value of 0.58 eV, against a bar of 0.17", "least_change_taken_as_resolved": "0.75 eV"}}, "failed": {"barrier for electrons": "an error in a change of 0.83 eV, against a bar of 0.13 and 0.27 for predicting no change"}}, "warnings": "An alloy is one small ordered cell, the interfaces are undoped, and the atoms don't vibrate. Whether a layer could be grown, or would relax its strain, separate or take another structure, is untested. Each bulk layer keeps a centre of inversion, so a ferroelectric is calculated unpolarised. The superlattice's free planes can polarise. In five junctions with a titanate, barring their moves in the plane changed the r²SCAN line-up by up to 0.05 eV. Relaxed in the DFT code's r²SCAN, eleven alloys' lattice constants lay from 0.1% below to 0.8% above the interpolated ones, so an alloy's strains can be out by that much. Two B cations in equal amounts are in rock-salt order, whose gap may be far from a random alloy's. The layers share an AO plane at one interface and a BO₂ plane at the other, and the barriers are the mean of the two. Those planes leave no charge even where the cations' valences differ, so any electron gas is left out.", "definitions": "The barrier for electrons is the second layer's conduction edge less the first's, and that for holes is the first's valence edge less the second's. Of the four methods, the last is the result, and the only one that the check against measurements speaks of. The substrate only sets the lattice in the plane. Strain is positive under tension, against a lattice that in an alloy is interpolated linearly between calculated ones.", "barriers_from_the_first_layer_into_the_second_eV": {"r²SCAN": {"electrons": 2.496, "holes": -0.396}, "HSE06": {"electrons": 2.537, "holes": -0.328}, "dielectric-dependent hybrid": {"electrons": 2.616, "holes": -0.056}, "that hybrid with spin–orbit coupling": {"electrons": 2.642, "holes": -0.06}}, "calculated_alignment": "between straddling and staggered, as one barrier is under 0.1 eV", "layers": [{"material": "NaNbO₃", "is_an_ordered_model_of_an_alloy": false, "strains_along_the_cell_vectors_in_the_plane_percent": [-0.93, -0.93], "principal_strains_in_the_plane_percent": [-0.93, -0.93], "strain_along_the_growth_percent": 0.56, "mean_bonds_A": {"Nb–O": 1.979}, "mean_B_O_B_angles_degrees": {"in the plane": 153.7, "across the plane": 158.6}, "electronic_permittivity_r2scan": 5.56, "share_of_exact_exchange": 0.18, "orbitals_of_the_edges_r2scan": {"valence": {"O 2p": 0.995}, "conduction": {"O 2p": 0.021, "Nb 4d": 0.978}}, "gap_eV": {"r²SCAN": 2.499, "HSE06": 3.414, "dielectric-dependent hybrid": 3.563, "that hybrid with spin–orbit coupling": 3.539}, "structure_before_relaxing_A": {"symbols": ["O", "O", "O", "O", "O", "O", "O", "O", "O", "O", "O", "O", "Nb", "Nb", "Nb", "Nb", "Na", "Na", "Na", "Na"], "cell": [[5.441, 0.0, 0.0], [0.0, 5.441, 0.0], [0.0, 0.0, 7.8106]], "positions": [[1.224225, 1.496275, -0.195261], [3.944725, 1.224225, 0.195261], [1.496275, 4.216775, -0.195261], [4.216775, 3.944725, 0.195261], [0.272055, 0.0, 1.95265], [2.448445, 2.7205, 1.95265], [1.224225, 1.496275, 4.100561], [3.944725, 1.224225, 3.710038], [1.496275, 4.216775, 4.100561], [4.216775, 3.944725, 3.710038], [-0.272055, 0.0, 5.85795], [2.992555, 2.7205, 5.85795], [0.0, 0.0, 0.0], [2.7205, 2.7205, 0.0], [0.0, 0.0, 3.9053], [2.7205, 2.7205, 3.9053], [2.7205, 0.0, 1.95265], [0.0, 2.7205, 1.95265], [2.7205, 0.0, 5.85795], [0.0, 2.7205, 5.85795]]}, "structure_after_relaxing_A": {"symbols": ["O", "O", "O", "O", "O", "O", "O", "O", "O", "O", "O", "O", "Nb", "Nb", "Nb", "Nb", "Na", "Na", "Na", "Na"], "cell": [[5.441, 0.0, 0.0], [0.0, 5.441, 0.0], [0.0, 0.0, 7.810679]], "positions": [[1.102593, 1.615196, 7.546217], [3.823093, 1.105304, 0.264462], [1.617907, 4.335696, 7.546217], [4.338407, 3.825804, 0.264462], [0.359273, 0.085722, 1.95267], [2.361227, 2.806222, 1.95267], [1.102593, 1.615196, 4.169801], [3.823093, 1.105304, 3.640878], [1.617907, 4.335696, 4.169801], [4.338407, 3.825804, 3.640878], [5.081727, -0.085722, 5.858009], [3.079773, 2.634778, 5.858009], [-0.0, 0.0, 0.0], [2.7205, 2.7205, 0.0], [0.0, 0.0, 3.90534], [2.7205, 2.7205, 3.90534], [2.72725, -0.146074, 1.95267], [-0.00675, 2.574426, 1.95267], [2.71375, 0.146074, 5.858009], [0.00675, 2.866574, 5.858009]]}}, {"material": "La₀.₅Y₀.₅GaO₃", "is_an_ordered_model_of_an_alloy": true, "strains_along_the_cell_vectors_in_the_plane_percent": [0.0, 0.0], "principal_strains_in_the_plane_percent": [0.0, 0.0], "strain_along_the_growth_percent": 0.25, "mean_bonds_A": {"Ga–O": 1.985}, "mean_B_O_B_angles_degrees": {"in the plane": 152.2, "across the plane": 151.3}, "electronic_permittivity_r2scan": 4.41, "share_of_exact_exchange": 0.227, "orbitals_of_the_edges_r2scan": {"valence": {"O 2p": 0.951, "La 5p": 0.023, "La 4f": 0.005, "Y 4d": 0.01}, "conduction": {"O 2s": 0.279, "O 2p": 0.119, "Ga 4s": 0.452, "La 5s": 0.009, "La 6s": 0.07, "La 4f": 0.007, "Y 4s": 0.005, "Y 5s": 0.051, "Y 4d": 0.007}}, "gap_eV": {"r²SCAN": 4.598, "HSE06": 5.623, "dielectric-dependent hybrid": 6.124, "that hybrid with spin–orbit coupling": 6.121}, "structure_before_relaxing_A": {"symbols": ["O", "O", "O", "O", "O", "O", "O", "O", "O", "O", "O", "O", "Ga", "Ga", "Ga", "Ga", "La", "Y", "La", "Y"], "cell": [[5.441, 0.0, 0.0], [0.0, 5.441, 0.0], [0.0, 0.0, 7.695]], "positions": [[1.224225, 1.496275, -0.192368], [3.944725, 1.224225, 0.192368], [1.496275, 4.216775, -0.192368], [4.216775, 3.944725, 0.192368], [0.272059, 0.0, 1.92375], [2.448441, 2.7205, 1.92375], [1.224225, 1.496275, 4.039868], [3.944725, 1.224225, 3.655132], [1.496275, 4.216775, 4.039868], [4.216775, 3.944725, 3.655132], [-0.272059, 0.0, 5.77125], [2.992559, 2.7205, 5.77125], [0.0, 0.0, 0.0], [2.7205, 2.7205, 0.0], [0.0, 0.0, 3.8475], [2.7205, 2.7205, 3.8475], [2.7205, 0.0, 1.92375], [0.0, 2.7205, 1.92375], [2.7205, 0.0, 5.77125], [0.0, 2.7205, 5.77125]]}, "structure_after_relaxing_A": {"symbols": ["O", "O", "O", "O", "O", "O", "O", "O", "O", "O", "O", "O", "Ga", "Ga", "Ga", "Ga", "La", "Y", "La", "Y"], "cell": [[5.441, 0.0, 0.0], [0.0, 5.441, 0.0], [0.0, 0.0, 7.714021]], "positions": [[1.110519, 1.612486, 7.325684], [3.884334, 1.166911, 0.325696], [1.556666, 4.274089, 7.388325], [4.330481, 3.828514, 0.388337], [0.402269, 0.19542, 1.928505], [2.181191, 2.756266, 1.928505], [1.110519, 1.612486, 4.245347], [3.884334, 1.166911, 3.531315], [1.556666, 4.274089, 4.182706], [4.330481, 3.828514, 3.468673], [5.038731, -0.19542, 5.785516], [3.259809, 2.684734, 5.785516], [-0.0, -0.0, 0.0], [2.7205, 2.7205, 0.0], [-0.0, -0.0, 3.85701], [2.7205, 2.7205, 3.85701], [2.759713, -0.205721, 1.928505], [-0.068466, 2.457774, 1.928505], [2.681287, 0.205721, 5.785516], [0.068466, 2.983226, 5.785516]]}}], "superlattice": {"thicknesses_A": {"La₀.₅Y₀.₅GaO₃": 21.2, "NaNbO₃": 25.4}, "atoms_held": [1, 3, 6, 8, 11, 14, 17, 20, 23, 26, 29, 31, 34, 36, 39, 42, 45, 48, 51, 53, 56, 59, 63, 66, 70, 73, 76, 79, 82, 85, 89, 92, 95, 98, 102, 105, 108, 111, 115, 118], "structure_before_relaxing_A": {"symbols": ["O", "O", "O", "O", "O", "O", "O", "O", "O", "O", "O", "O", "O", "O", "O", "O", "O", "O", "O", "O", "O", "O", "O", "O", "O", "O", "O", "O", "O", "O", "O", "O", "O", "Ga", "Ga", "Ga", "Ga", "Ga", "Ga", "Ga", "Ga", "Ga", "Ga", "Ga", "La", "La", "La", "Y", "Y", "Y", "La", "La", "Y", "Y", "Y", "O", "O", "O", "O", "O", "O", "O", "O", "O", "O", "O", "O", "O", "O", "O", "O", "O", "O", "O", "O", "O", "O", "O", "O", "O", "O", "O", "O", "O", "O", "O", "O", "O", "O", "O", "O", "O", "O", "O", "Nb", "Nb", "Nb", "Nb", "Nb", "Nb", "Nb", "Nb", "Nb", "Nb", "Nb", "Nb", "Nb", "Na", "Na", "Na", "Na", "Na", "Na", "Na", "Na", "Na", "Na", "Na", "Na", "Na"], "cell": [[5.441, 0.0, 0.0], [0.0, 5.441, 0.0], [0.0, 0.0, 46.598264]], "positions": [[1.110519, 1.612486, 46.209928], [1.110519, 1.612486, 7.325684], [1.110519, 1.612486, 15.039705], [3.884334, 1.166911, 8.039717], [3.884334, 1.166911, 15.753738], [1.556666, 4.274089, 46.272569], [1.556666, 4.274089, 7.388325], [1.556666, 4.274089, 15.102346], [4.330481, 3.828514, 8.102358], [4.330481, 3.828514, 15.816379], [0.402269, 0.19542, 1.928505], [0.402269, 0.19542, 9.642526], [0.402269, 0.19542, 17.356547], [2.181191, 2.756266, 1.928505], [2.181191, 2.756266, 9.642526], [2.181191, 2.756266, 17.356547], [1.110519, 1.612486, 4.245347], [1.110519, 1.612486, 11.959368], [1.110519, 1.612486, 19.673389], [3.884334, 1.166911, 3.531315], [3.884334, 1.166911, 11.245336], [3.884334, 1.166911, 18.959357], [1.556666, 4.274089, 4.182706], [1.556666, 4.274089, 11.896727], [1.556666, 4.274089, 19.610748], [4.330481, 3.828514, 3.468673], [4.330481, 3.828514, 11.182694], [4.330481, 3.828514, 18.896715], [5.038731, 5.24558, 5.785516], [5.038731, 5.24558, 13.499537], [3.259809, 2.684734, 5.785516], [3.259809, 2.684734, 13.499537], [3.259809, 2.684734, 21.213558], [-0.0, -0.0, 0.0], [-0.0, -0.0, 7.714021], [-0.0, -0.0, 15.428042], [2.7205, 2.7205, 7.714021], [2.7205, 2.7205, 15.428042], [-0.0, -0.0, 3.85701], [-0.0, -0.0, 11.571031], [-0.0, -0.0, 19.285052], [2.7205, 2.7205, 3.85701], [2.7205, 2.7205, 11.571031], [2.7205, 2.7205, 19.285052], [2.759713, 5.235279, 1.928505], [2.759713, 5.235279, 9.642526], [2.759713, 5.235279, 17.356547], [5.372534, 2.457774, 1.928505], [5.372534, 2.457774, 9.642526], [5.372534, 2.457774, 17.356547], [2.681287, 0.205721, 5.785516], [2.681287, 0.205721, 13.499537], [0.068466, 2.983226, 5.785516], [0.068466, 2.983226, 13.499537], [0.068466, 2.983226, 21.213558], [1.102593, 1.615196, 22.901765], [1.102593, 1.615196, 30.712444], [1.102593, 1.615196, 38.523123], [3.823093, 1.105304, 23.430689], [3.823093, 1.105304, 31.241368], [3.823093, 1.105304, 39.052047], [3.823093, 1.105304, 0.264462], [1.617907, 4.335696, 22.901765], [1.617907, 4.335696, 30.712444], [1.617907, 4.335696, 38.523123], [4.338407, 3.825804, 23.430689], [4.338407, 3.825804, 31.241368], [4.338407, 3.825804, 39.052047], [4.338407, 3.825804, 0.264462], [0.359273, 0.085722, 25.118897], [0.359273, 0.085722, 32.929576], [0.359273, 0.085722, 40.740255], [2.361227, 2.806222, 25.118897], [2.361227, 2.806222, 32.929576], [2.361227, 2.806222, 40.740255], [1.102593, 1.615196, 27.336028], [1.102593, 1.615196, 35.146707], [1.102593, 1.615196, 42.957386], [3.823093, 1.105304, 26.807105], [3.823093, 1.105304, 34.617784], [3.823093, 1.105304, 42.428463], [1.617907, 4.335696, 27.336028], [1.617907, 4.335696, 35.146707], [1.617907, 4.335696, 42.957386], [4.338407, 3.825804, 26.807105], [4.338407, 3.825804, 34.617784], [4.338407, 3.825804, 42.428463], [5.081727, 5.355278, 21.213557], [5.081727, 5.355278, 29.024236], [5.081727, 5.355278, 36.834915], [5.081727, 5.355278, 44.645594], [3.079773, 2.634778, 29.024236], [3.079773, 2.634778, 36.834915], [3.079773, 2.634778, 44.645594], [-0.0, -0.0, 23.166227], [-0.0, -0.0, 30.976906], [-0.0, -0.0, 38.787585], [2.7205, 2.7205, 23.166227], [2.7205, 2.7205, 30.976906], [2.7205, 2.7205, 38.787585], [2.7205, 2.7205, -0.0], [-0.0, -0.0, 27.071567], [-0.0, -0.0, 34.882246], [-0.0, -0.0, 42.692925], [2.7205, 2.7205, 27.071567], [2.7205, 2.7205, 34.882246], [2.7205, 2.7205, 42.692925], [2.72725, 5.294926, 25.118897], [2.72725, 5.294926, 32.929576], [2.72725, 5.294926, 40.740255], [5.43425, 2.574426, 25.118897], [5.43425, 2.574426, 32.929576], [5.43425, 2.574426, 40.740255], [2.71375, 0.146074, 21.213557], [2.71375, 0.146074, 29.024236], [2.71375, 0.146074, 36.834915], [2.71375, 0.146074, 44.645594], [0.00675, 2.866574, 29.024236], [0.00675, 2.866574, 36.834915], [0.00675, 2.866574, 44.645594]]}, "structure_after_relaxing_A": {"symbols": ["O", "O", "O", "O", "O", "O", "O", "O", "O", "O", "O", "O", "O", "O", "O", "O", "O", "O", "O", "O", "O", "O", "O", "O", "O", "O", "O", "O", "O", "O", "O", "O", "O", "Ga", "Ga", "Ga", "Ga", "Ga", "Ga", "Ga", "Ga", "Ga", "Ga", "Ga", "La", "La", "La", "Y", "Y", "Y", "La", "La", "Y", "Y", "Y", "O", "O", "O", "O", "O", "O", "O", "O", "O", "O", "O", "O", "O", "O", "O", "O", "O", "O", "O", "O", "O", "O", "O", "O", "O", "O", "O", "O", "O", "O", "O", "O", "O", "O", "O", "O", "O", "O", "O", "Nb", "Nb", "Nb", "Nb", "Nb", "Nb", "Nb", "Nb", "Nb", "Nb", "Nb", "Nb", "Nb", "Na", "Na", "Na", "Na", "Na", "Na", "Na", "Na", "Na", "Na", "Na", "Na", "Na"], "cell": [[5.441, 0.0, 0.0], [0.0, 5.441, 0.0], [0.0, 0.0, 46.598264]], "positions": [[1.151926, 1.586684, 46.362184], [1.110519, 1.612486, 7.325684], [1.100363, 1.615997, 15.04579], [3.884334, 1.166911, 8.039717], [3.87369, 1.155145, 15.764954], [1.637322, 4.342512, 46.34466], [1.556666, 4.274089, 7.388325], [1.553429, 4.270115, 15.091876], [4.330481, 3.828514, 8.102358], [4.324451, 3.827088, 15.828885], [0.396414, 0.180359, 1.9428], [0.402269, 0.19542, 9.642526], [0.411834, 0.170213, 17.354314], [2.201622, 2.769632, 1.944266], [2.181191, 2.756266, 9.642526], [2.189196, 2.766263, 17.361789], [1.110466, 1.624103, 4.239798], [1.110519, 1.612486, 11.959368], [1.095218, 1.614419, 19.614015], [3.892251, 1.188905, 3.544097], [3.884334, 1.166911, 11.245336], [3.938616, 1.212858, 18.928381], [1.559576, 4.282417, 4.191288], [1.556666, 4.274089, 11.896727], [1.532442, 4.242646, 19.664177], [4.324192, 3.839245, 3.488667], [4.330481, 3.828514, 11.182694], [4.35073, 3.813206, 18.972223], [5.039994, 5.251001, 5.787841], [5.038731, 5.24558, 13.499537], [3.259086, 2.68893, 5.794256], [3.259809, 2.684734, 13.499537], [3.230141, 2.59814, 21.266041], [-0.00706, -0.02889, -0.050671], [0.0, 0.0, 7.714021], [-0.001189, -0.008522, 15.435019], [2.7205, 2.7205, 7.714021], [2.718477, 2.722616, 15.437946], [-0.000127, -0.001497, 3.862301], [0.0, 0.0, 11.571031], [0.024845, 0.021225, 19.291926], [2.724178, 2.73824, 3.880969], [2.7205, 2.7205, 11.571031], [2.702319, 2.687892, 19.288657], [2.750485, 5.277434, 1.944539], [2.759713, 5.235279, 9.642526], [2.767487, 5.236915, 17.417084], [5.374024, 2.450552, 1.973064], [5.372534, 2.457774, 9.642526], [5.372959, 2.443564, 17.347818], [2.68301, 0.210105, 5.796399], [2.681287, 0.205721, 13.499537], [0.067588, 2.986734, 5.7989], [0.068466, 2.983226, 13.499537], [0.056177, 3.011443, 20.975323], [1.017019, 1.649716, 22.75411], [1.102593, 1.615196, 30.712444], [1.086664, 1.641274, 38.514652], [3.745462, 1.041178, 23.489748], [3.823093, 1.105304, 31.241368], [3.819787, 1.136526, 39.056166], [3.951335, 1.245089, 0.386321], [1.552962, 4.261181, 22.794408], [1.617907, 4.335696, 30.712444], [1.628743, 4.357309, 38.520532], [4.371072, 3.762073, 23.427373], [4.338407, 3.825804, 31.241368], [4.313517, 3.843991, 39.068072], [4.302056, 3.871294, 0.441706], [0.386976, 0.108441, 25.089984], [0.359273, 0.085722, 32.929576], [0.354265, 0.087504, 40.735513], [2.343698, 2.829646, 25.101649], [2.361227, 2.806222, 32.929576], [2.312318, 2.800075, 40.733075], [1.078546, 1.666881, 27.313468], [1.102593, 1.615196, 35.146707], [1.116798, 1.557708, 42.993102], [3.835796, 1.150105, 26.788165], [3.823093, 1.105304, 34.617784], [3.799243, 1.073587, 42.404172], [1.642344, 4.388215, 27.317425], [1.617907, 4.335696, 35.146707], [1.586142, 4.274956, 42.976333], [4.328329, 3.873169, 26.779986], [4.338407, 3.825804, 34.617784], [4.325257, 3.790112, 42.399918], [4.990935, 5.284702, 21.263331], [5.094549, 5.371452, 29.009619], [5.081727, 5.355278, 36.834915], [5.030731, 5.322911, 44.650921], [3.069042, 2.653111, 29.012557], [3.079773, 2.634778, 36.834915], [3.135959, 2.604363, 44.623341], [-0.071824, 0.099339, 23.140022], [0.0, 0.0, 30.976906], [0.010496, -0.077866, 38.844797], [2.751107, 2.792942, 23.132573], [2.7205, 2.7205, 30.976906], [2.687321, 2.649517, 38.746683], [2.678122, 2.718701, -0.149386], [0.026768, -0.071199, 27.05448], [0.0, 0.0, 34.882246], [-0.061653, 0.051379, 42.796241], [2.693437, 2.647656, 27.05271], [2.7205, 2.7205, 34.882246], [2.708782, 2.778055, 42.605226], [2.717854, 5.270813, 25.186765], [2.72725, 5.294926, 32.929576], [2.708444, 5.295577, 40.707886], [5.435964, 2.575747, 25.159848], [5.43425, 2.574426, 32.929576], [5.401888, 2.534589, 40.717133], [2.665795, 0.220555, 21.060721], [2.737629, 0.112963, 29.044521], [2.71375, 0.146074, 36.834915], [2.652681, 0.162418, 44.598404], [-0.01558, 2.834308, 29.043488], [0.00675, 2.866574, 36.834915], [0.021907, 2.88391, 44.650919]]}}, "run_times": ["r²SCAN relaxation of a strained layer in the DFT code, 4 runs (20 atoms): 20 to 64 s each on 16 vCPUs (AMD EPYC).", "r²SCAN bands and permittivity of a strained layer in the DFT code, 2 runs (20 atoms): 56 to 83 s each on 16 vCPUs (AMD EPYC, Intel Xeon).", "r²SCAN, HSE06, dielectric-dependent hybrid and spin–orbit levels of a strained layer in the DFT code, 2 runs (20 atoms): 122 to 146 s each on 16 vCPUs (Intel Xeon).", "r²SCAN relaxation of the superlattice (120 atoms): 409 s on 16 vCPUs (Intel Xeon)."]}